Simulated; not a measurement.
{"series": "Knocking atoms off bare rutile TiO₂(110), along the normal", "what_changes": "the kicked atoms", "about": "These values are gathered from the members' own records, and the series may have further members that aren't given here. A pair of members is compared in the methods that have both. The methods disagree on it if two put it in opposite orders, each by more than any stated margin, and it's otherwise too close to tell if one is within that margin. Signs are counted likewise. A percentage is null where the mean size is within the margin. Agreement between methods doesn't show that they're right.", "quantities": [{"quantity": "the least kick that takes it off, in eV", "methods_and_checks": ["Molecular dynamics in r²SCAN in VASP, on few k-points, with each threshold found to within 3%. Where surfaces are compared, each has one site, chosen for its few bonds to the host, and beside a foreign atom if any is. It needn't be the easiest site. A group's atoms all get the same velocity, and the threshold for a recoil of just one of them could be quite different. A sample was searched again in other functionals. Three thresholds in r²SCAN were checked against electron-beam damage. A threshold's largest part is the energy to free an atom, which was checked by 24 elements' cohesive energies, without zero-point or spin–orbit terms. In r²SCAN those are a mean of 0.36 eV (6%) off, and the differences between elements 0.51 eV (25%), of which 94% have the right sign. The three thresholds meet the marks that were set beforehand, and those differences miss theirs, of 20%. Neither check has a surface of this sort, so it's unchecked."], "members": [{"member": "O from atom 108, with 3 bonds to Ti", "r²SCAN": 10.6}, {"member": "O from atom 120, with 2 bonds to Ti", "r²SCAN": 8.65}, {"member": "Ti from atom 96, with 5 bonds to O", "r²SCAN": 26.6}]}, {"quantity": "the frozen removal energy, in eV", "methods_and_checks": ["In VASP, on few k-points. The energy to take the kicked atoms far away with every atom frozen, theirs and the slab's, as single points on the r²SCAN structure. The slab and the free atoms are each neutral, and each the lowest that a few starting spins led to. The other methods start from r²SCAN's electronic states, and only rVV10 has long-range dispersion. Nothing relaxes, so it's more than a desorption energy. It can't be measured."], "members": [{"member": "O from atom 108, with 3 bonds to Ti", "r²SCAN": 8.98, "r²SCAN+rVV10": 9.1, "PBEsol": 9.28, "RPBE": 8.2, "HSE06": 8.67}, {"member": "O from atom 120, with 2 bonds to Ti", "r²SCAN": 8.17, "r²SCAN+rVV10": 8.27, "PBEsol": 8.54, "RPBE": 7.58, "HSE06": 8.02}, {"member": "Ti from atom 96, with 5 bonds to O", "r²SCAN": 20.88, "r²SCAN+rVV10": 21.15, "PBEsol": 21.26, "RPBE": 19.14, "HSE06": 20.89}], "agreement": {"margin": 0.1, "all methods": {"on_each_member's_sign": {"agree": 3, "disagree": 0}, "on_each_pair's_order": {"agree": 3, "disagree": 0}}, "r²SCAN+rVV10 against r²SCAN": {"on_each_member's_sign": {"agree": 3, "disagree": 0}, "on_each_pair's_order": {"agree": 3, "disagree": 0}, "mean_difference": 0.163, "mean_absolute_difference_as_percent_of_the_mean_size": 1.3, "mean_absolute_difference_in_changes_between_members_as_percent_of_their_mean_size": 1.3}, "PBEsol against r²SCAN": {"on_each_member's_sign": {"agree": 3, "disagree": 0}, "on_each_pair's_order": {"agree": 3, "disagree": 0}, "mean_difference": 0.35, "mean_absolute_difference_as_percent_of_the_mean_size": 2.8, "mean_absolute_difference_in_changes_between_members_as_percent_of_their_mean_size": 0.6}, "RPBE against r²SCAN": {"on_each_member's_sign": {"agree": 3, "disagree": 0}, "on_each_pair's_order": {"agree": 3, "disagree": 0}, "mean_difference": -1.04, "mean_absolute_difference_as_percent_of_the_mean_size": 8.2, "mean_absolute_difference_in_changes_between_members_as_percent_of_their_mean_size": 9.0}, "HSE06 against r²SCAN": {"on_each_member's_sign": {"agree": 3, "disagree": 0}, "on_each_pair's_order": {"agree": 3, "disagree": 0}, "mean_difference": -0.15, "mean_absolute_difference_as_percent_of_the_mean_size": 1.2, "mean_absolute_difference_in_changes_between_members_as_percent_of_their_mean_size": 2.5}}}]}